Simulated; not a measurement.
{"formula": "Ni3PtSi2", "space_group": "P4mm", "property": "surface energy and work function", "of": {"face": "(1 1 1)", "terminations": ["Si, with Pt at 0.25 Å beneath it as cut", "Si, with Ni at 0.26 Å beneath it as cut"]}, "method": {"name": "r²SCAN on a slab", "program": "dft", "known_error": "In our r²SCAN tests, work functions were 0.2 eV too low on average and up to 0.7 (37 faces of 16 crystals), and five elements' mean surface energies within 21% of measurement; compounds' are untested."}, "notes": ["The slab has no spin, so any moment that Ni would take up at the face is left out.", "The surface stress is rough: in our test on one face of a metal, it went from 0.8 to 1.9 N/m with the mesh and the thickness.", "The cut breaks 18.9 Ni–Si (2.26 to 2.56 Å), 12.6 Ni–Ni (2.46 to 2.74 Å), 12.6 Ni–Pt (2.80 to 2.95 Å) and 6.3 Pt–Si (2.55 Å) bonds per nm², for the two new faces together.", "The slab's two sides differ, so its energy and stress are their means, and any pair of numbers is in the order of the terminations.", "The slab is bare and stoichiometric. A learned potential (PET-OMat) chose its cut and starting positions, from which r²SCAN relaxed it, with its middle held. A reconstruction may have been missed, and no other thickness was tried.", "The values leave out spin–orbit coupling."], "structure": {"cell": {"a": 3.483, "c": 5.94}, "sites": [["Ni", "1a", 0, 0, 0], ["Ni", "2c", 0.5, 0, 0.3572], ["Pt", "1b", 0.5, 0.5, 0.7273], ["Si", "1a", 0, 0, 0.6158], ["Si", "1b", 0.5, 0.5, 0.1147]], "relaxed_in": "r²SCAN", "starting_structure": "a calculated one from the Open Quantum Materials Database", "slab": {"atoms": 30, "thickness_A": 11.4, "surface_cell": {"a": 4.93, "b": 6.89, "gamma": 69.0}}}, "values": {"mean_surface_energy_J_per_m2": 1.6, "work_function_eV": [5.09, 5.04], "mean_tensile_surface_stress_averaged_over_directions_N_per_m": 3.0, "outer_atoms_move_out_from_slab_middle_A": [{"Si": -0.11}, {"Si": -0.17}]}, "ground_state": {"method": "r²SCAN", "program": "dft", "energy_above_hull_meV_per_atom": 30, "magnetic_order": "none"}, "run_times": {"this_property": ["The learned potential PET-OMat, first guess at the structure, which DFT may not use (6 atoms): 10 s on 4 vCPUs (AMD EPYC).", "The learned potential PET-OMat, screening and relaxations of candidate slabs, 3 runs (at most 112 atoms): from 25 s (1 face) to 3.6 min (12 faces) on 16 vCPUs, summing to 5.3 min.", "r²SCAN relaxation in a fixed cell, 3 runs (cell with vacuum): from 20 s (18 atoms, 121 k-points, 4 steps) to 48 s (30 atoms, 77 k-points, 4 steps) on 16 vCPUs, summing to 1.7 min.", "r²SCAN single point, 3 runs (cell with vacuum): from 37 s (18 atoms, 256 k-points) to 1.9 min (30 atoms, 160 k-points) on 16 vCPUs (Intel Xeon), summing to 3.5 min.", "r²SCAN single point, 3 runs (6 atoms): from 57 s (2,816 k-points) to 3.5 min (3,509 k-points) on 4 vCPUs (Intel Xeon), summing to 5.7 min.", "Together these used 3.2 vCPU-hours.", "These runs were for 3 cuts of its faces together."]}}